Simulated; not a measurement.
{"formula": "LiBaF3", "space_group": "Pm-3m", "property": "electric field gradients and quadrupole couplings", "method": {"name": "r²SCAN", "program": "dft", "known_error": "In our tests on 74 crystals, 83 quadrupole couplings of various elements lay typically 10% from the measured ones, and within 25% four times in five, though small ones can be far off."}, "notes": ["The gradients are for atoms at rest. Vzz is the tensor's principal value of largest size.", "The remaining notes are on the crystal's structure and ground state.", "The gap of a halide in r²SCAN is typically 25 to 35% too narrow, by our tests."], "structure": {"cell": {"a": 3.982}, "sites": [["Li", "1a", 0, 0, 0], ["Ba", "1b", 0.5, 0.5, 0.5], ["F", "3d", 0.5, 0, 0]], "relaxed_in": "r²SCAN", "starting_structure": "a calculated one from the Materials Project"}, "values": {"sites": {"Li": {"Vzz_1e21_V_per_m2": 0.0}, "Ba": {"Vzz_1e21_V_per_m2": 0.0}, "F": {"Vzz_1e21_V_per_m2": -0.67, "asymmetry": 0.0, "Vzz_axis": "along ⟨100⟩ (towards a neighbouring Li)"}}}, "ground_state": {"method": "r²SCAN", "program": "dft", "energy_above_hull_meV_per_atom": 0, "magnetic_order": "none"}, "notes_on_the_results": {"notes": ["Among the atoms of F, Vzz lies along 3 different directions.", "By Löwdin's projections, F's p orbital along the axis of Vzz holds 1.93 electrons, and the two across it 1.88 each on average. These counts move charge from anions to cations, so they compare only between sites with like neighbours, and to about 0.03 electron. In our tests an imbalance of under 0.2 electron followed the gradient poorly."]}, "run_times": {"this_property": ["r²SCAN single point with electric field gradients (5 atoms, 686 k-points): 3 s on 4 vCPUs (AMD EPYC).", "r²SCAN single point (5 atoms, 686 k-points): 4 s on 4 vCPUs (AMD EPYC).", "Together these used 28 vCPU-seconds."]}}